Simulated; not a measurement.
{"formula": "Ti5CrSb2", "space_group": "I4/mcm", "property": "magnetocrystalline anisotropy and orbital moments", "method": {"name": "r²SCAN with spin–orbit coupling, in the projected form, by second variation, summed by tetrahedra", "program": "dft", "known_error": "On 20 ferromagnetic metals in our tests, given their measured structures and orders, it had the measured easy direction for 16 and the anisotropy constant within a factor of two for 10, but another order can reverse its sign. r²SCAN has no unique form for spins that can tilt. On 60 random magnets with small cells, in the DFT code but with smearing, older PAW data and coarser k-meshes, the spin–orbit part in its multicollinear form, which we trust less, differed from the projected form's by a median of 21%, and had the other sign for 6. In the projected form, second variation came within 10% of self-consistent runs for 56 of the 58 of those that had both."}, "notes": ["The anisotropy is for 0 K, and includes the dipolar energy. We haven't tested the orbital moments against measurements.", "The remaining notes are on the crystal's structure and ground state.", "r²SCAN puts the magnetic metals Cr, Fe and Co too low in energy beside many of their compounds, so one that has been made can seem unstable, most of all where that element is among its competing phases.", "r²SCAN can give a metal moments that are too large, or that the real one lacks, and can choose the wrong order."], "caution": "The crystal's structure or ground state is in some doubt; see the notes after the results.", "structure": {"cell": {"a": 10.478, "c": 5.167}, "sites": [["Ti", "4b", 0, 0.5, 0.25], ["Ti", "16k", 0.0733, 0.208, 0], ["Cr", "4a", 0, 0, 0.25], ["Sb", "8h", 0.1627, 0.6627, 0]], "relaxed_in": "r²SCAN", "starting_structure": "a calculated one, made by putting other elements into a structure from the Materials Project or the Crystallography Open Database and relaxing it with the learned potential PET-OMat"}, "values": {"anisotropy_constant_MJ_per_m3": -0.056, "anisotropy_energy_meV_per_magnetic_atom": -0.05, "easy_plane_at_right_angles_to": "c", "direction_is_clear_of_the_k_point_error": false, "orbital_moments_μB": {"spins along c": {"Cr": -0.021}, "spins along a": {"Cr": -0.016}}}, "ground_state": {"method": "r²SCAN", "program": "dft", "energy_above_hull_meV_per_atom": 44, "magnetic_order": "antiferromagnetic"}, "notes_on_the_results": {"notes": ["In the calculated order, spins are opposed in all of the Cr–Cr pairs at 2.58 Å. The real crystal's pattern can be another.", "Spin–orbit coupling is added to the collinear state by second variation. In r²SCAN the spin moments within atomic spheres are Cr ±2.10 μB.", "The spins come out lying in the plane at right angles to c. Along c they cost 0.050 meV per magnetic atom more, so K = −0.056 MJ/m³, to within about 0.032 from the k-points and how they are summed. K is too near its error, so which direction is easier isn't settled.", "In meV per magnetic atom, the energy along a less that along c is made of −0.013 from spin–orbit coupling in second variation with smearing, +0.004 from removing the smearing and −0.041 from the dipolar fields between the atoms (without a sample's shape). Half the change in each element's spin–orbit energy is Ti −0.020, Cr +0.007, Sb +0.001. That splits what two elements cause together equally between them, and would add up to the first part if second order were exact.", "Orbital moments are means over a site's atoms, projected on orthogonalised (Löwdin) atomic orbitals, in second variation, and positive where parallel to the atom's spin.", "The dipolar part is summed over the spin density of the run without spin–orbit coupling. It leaves out each atom's field on itself, taking an atom to be all the points that lie nearest to it. With touching spheres as the atoms, it would be −0.042 meV per magnetic atom, in place of −0.041.", "In its projected form, r²SCAN sees the spin density only along the direction that is being tested, so a tilt of the spins away from that direction has no exchange field.", "The finest k-mesh has 1,536 points. The directions' energies are summed on it by tetrahedra, which have no smearing but converge more slowly with the k-mesh. The density, the spin and orbital moments and the elements' shares have a Gaussian smearing of 0.1 eV. The PAW data and the cutoff, of 528 eV, are the defaults of the DFT code.", "The remaining notes are on the crystal's structure and ground state.", "Against the structure on which the magnetic orders were first compared, the lowest one's relaxation strains the crystal by up to 1.5% and shifts atoms by up to 0.06 Å."]}, "run_times": {"this_property": ["r²SCAN single point (16 atoms, 192 k-points, spin-polarised): 53 s on 8 vCPUs (Intel Xeon).", "NumPy and SciPy, dipolar sum over the spin density: 9 s on 8 vCPUs (Intel Xeon).", "r²SCAN single point with force-theorem magnetic anisotropy, continued from the converged state (16 atoms, 192 k-points, 1,536-point k-mesh for the non-self-consistent bands, spin-polarised): 6.3 min on 8 vCPUs (Intel Xeon).", "Together these used 58 vCPU-minutes."]}}